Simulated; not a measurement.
{"formula": "VFe4Ni3", "space_group": "Immm", "property": "orbital make-up of the electronic states", "method": {"name": "r²SCAN, with Löwdin's projections of the states", "program": "our DFT code", "known_error": "In our tests on 61 crystals, our DFT code and VASP agreed within 0.05 eV on a centre and 1 point on a share nine times in ten, but another choice of orbitals often changes a share by 10 to 60% of itself, and typically moves a centre by 0.1 eV, or by 0.3 for an early metal's d and 0.7 for a metal's p."}, "notes": ["Our DFT code projects the states on free atoms' orbitals, made orthogonal by Löwdin's method, and our own script averages over energy, so counts and shares are approximate.", "A shell's centre is the mean energy of the middle 80% of its filled states, over all its element's atoms, and its marks are the means around their 10% and 90% points. Its count includes its share of the bonds, so a formally empty shell has one too.", "Energies are from the Fermi level, and states are counted down to −12 eV, or −17 for V 3d. A shell may have gaps between its marks, so its centre is a mean and needn't be a level. Weight in a distant band can pull a mark far out, and the centre too.", "Densities of states are of both spins, and are converged to about 5%, except beside narrow peaks and in dips. Those at the Fermi level are averaged over about 0.1 eV, so beside a steep edge they take in its tail.", "The rest of the states lies in shells that aren't named, such as most elements' outer s, or in no orbital, as between the atoms. Most metals' empty p shells aren't projected on, so their neighbours' counts and shares take in part of that weight.", "The remaining notes are on the crystal's structure and ground state.", "r²SCAN puts the magnetic metals Cr, Fe and Co too low in energy beside many of their compounds, so one that has been made can seem unstable, most of all where that element is among its competing phases.", "r²SCAN can give a metal moments that are too large, or that the real one lacks, and can choose the wrong order."], "structure": {"cell": {"a": 3.401, "b": 3.622, "c": 15.013}, "sites": [["V", "2a", 0, 0, 0], ["Fe", "4i", 0, 0, 0.2505], ["Fe", "4j", 0.5, 0, 0.1214], ["Ni", "2c", 0.5, 0.5, 0], ["Ni", "4j", 0.5, 0, 0.3781]], "relaxed_in": "r²SCAN", "starting_structure": "a calculated one from the Alexandria database"}, "values": {"filled_shells": {"V 3d": {"electrons_per_atom": 4.0, "centre_eV": -2.5, "lower_mark_eV": -4.7, "upper_mark_eV": -0.5}, "Fe 3d": {"electrons_per_atom": 6.7, "centre_eV": -2.97, "lower_mark_eV": -4.9, "upper_mark_eV": -1.0}, "Ni 3d": {"electrons_per_atom": 8.8, "centre_eV": -2.42, "lower_mark_eV": -4.2, "upper_mark_eV": -1.0}}, "states_at_the_fermi_level_per_eV_per_atom": 0.48, "mean_states_per_eV_per_atom_in_ranges_from_the_fermi_level": {"−1.5 to 0 eV": 1.1, "−0.3 to 0 eV": 0.53, "0 to 0.3 eV": 0.57, "0 to 1.5 eV": 0.93}, "shares_at_the_fermi_level_percent": {"Fe 3d": 39, "Ni 3d": 25, "V 3d": 18, "the rest": 19}, "states_at_the_fermi_level_per_eV_per_atom_of_its_element": {"V 3d": 0.68, "Fe 3d": 0.37, "Ni 3d": 0.31}}, "ground_state": {"method": "r²SCAN", "program": "our DFT code", "energy_above_hull_meV_per_atom": 46, "magnetic_order": "ferrimagnetic"}, "notes_on_the_results": {"notes": ["Within 1.5 eV of the Fermi level the density of states, per eV and atom and averaged over about 0.1 eV, is highest (1.77) at −1.30 eV. Within 1.5 eV of the Fermi level it is lowest (0.48) at the Fermi level."]}, "run_times": {"this_property": ["Our DFT code, r²SCAN single point with density of states (8 atoms, 11×11×11 k-mesh, 20×20×20 k-mesh for the density of states, spin-polarised): 1.8 min on 16 vCPUs (AMD EPYC)."]}}